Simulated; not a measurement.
{"formula": "Pu2Ir3Zn", "space_group": "R-3m", "property": "magnetic ground state among collinear orders", "method": {"name": "r²SCAN", "program": "dft", "known_error": "On compounds of Ce, Yb and the actinides in our tests, it told rightly whether a magnet has a net moment or is an antiferromagnet in 29 of 41, and gave moments to 30 of 43 that have no magnetic order."}, "notes": ["The moments are spins alone, and a site's is that within a sphere whose radius is about 0.4 of its atom's shortest bond.", "The values with spin–orbit coupling rest on a further run, with no atom moved and the spins started along c. All the others leave it out. A small change in an actinide's spin doesn't show that the coupling matters little.", "A partly filled 5f shell has several states in r²SCAN, and a calculation can end in one that is up to 0.1 eV per atom above the lowest, with another gap and another ranking of the magnetic orders. In our tests, r²SCAN's volumes for metals with moments on plutonium ran from 6% too small to 10% too large.", "The moments on plutonium are the spins alone, without the orbital moment, which opposes the spin and is usually as large or larger. The real moments on plutonium, and their order, may be quite different, and in many such metals they vanish. With five 5f electrons plutonium's real moment is about 1 μB at most, and with six it is zero, so a larger spin here doesn't mean a larger real moment.", "The fillings of the 5f orbitals in these states weren't compared, so some of the difference between them may not be a coupling of the spins.", "DFT can miss strong correlation in the 5f bands of plutonium, so the real states at the Fermi level may be quite different.", "r²SCAN can give a metal moments that are too large, or that the real one lacks, and can choose the wrong order."], "caution": "Some of these results are doubtful; see the notes after them.", "structure": {"cell": {"a": 5.514, "c": 12.155}, "sites": [["Pu", "6c", 0, 0, 0.3748], ["Ir", "9d", 0.5, 0, 0.5], ["Zn", "3a", 0, 0, 0]], "relaxed_in": "r²SCAN", "starting_structure": "a calculated one from the Alexandria database"}, "values": {"magnetic_order": "antiferromagnetic", "kind_of_order_is_decided_in_this_method": true, "net_moment_μB_per_formula_unit": 0.0, "site_moments_μB": {"Pu": [4.63, -4.63], "Ir": [0.12, -0.12, 0.0]}, "with_spin_orbit": {"sizes_of_spin_moments_μB": {"Pu": 4.36}}, "without_it_on_the_same_k_points": {"sizes_of_spin_moments_μB": {"Pu": 4.63}}, "list_of_orders": [{"order": "the ground state's order (spins opposed in all of the Pu–Pu pairs at 3.08 Å and 1/3 at 3.33 Å)", "energy_meV_per_magnetic_atom": -19.4}, {"order": "parallel spins", "energy_meV_per_magnetic_atom": 0}, {"order": "spins opposed in none of the Pu–Pu pairs at 3.08 Å and half at 3.33 Å", "energy_meV_per_magnetic_atom": 11.1}, {"order": "spins opposed in none of the Pu–Pu pairs at 3.08 Å and 1/3 at 3.33 Å", "energy_meV_per_magnetic_atom": 25}]}, "ground_state": {"method": "r²SCAN", "program": "dft", "energy_above_hull_meV_per_atom": 2}, "notes_on_the_results": {"notes": ["By their coarse meshes of k-points, the list's energies can be several meV off.", "Spins are opposed in all of the Pu–Pu pairs at 3.04 Å and in 1/3 at 3.34 Å. The spins form (012) layers 1.9 Å apart, two up and two down.", "This is the lowest state found from nine collinear starts. The list's distances and energies, per Pu, are from rougher runs with fewer k-points, on the structure relaxed from parallel spins. With the two compared states relaxed and with the full k-points, this state lies 22 meV per Pu below parallel spins. The list leaves out further states, from +58 up.", "In its magnetic order, a distortion strains the crystal by up to 0.4% and shifts atoms by up to 0.02 Å, which is averaged out in the structure that is given."]}}